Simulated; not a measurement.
{"formula": "ZnAl2Se4", "space_group": "Pm", "property": "effective masses", "method": {"name": "r²SCAN+rVV10 without spin–orbit coupling or phonons, as the bare bands' conductivity masses, averaged over each edge's carriers at 300 K", "program": "The DFT code and BoltzTraP2 26.3.1", "known_error": "In our tests against HSE06 with spin–orbit coupling, r²SCAN's mean masses were 8% off for the electrons of 12 semiconductors and 13% off for the holes of nine, which were mostly too light."}, "notes": ["A carrier's mass is the harmonic mean over directions.", "The distance to the next band is the least at one k-point, among the states within 0.1 eV of the edge.", "The remaining notes are on the crystal's structure and ground state.", "The gap in r²SCAN+rVV10 is typically 20 to 30% too narrow, by our tests."], "caution": "The crystal's structure or ground state is in some doubt; see the notes after the results.", "values": {"electron_mass_mₑ": 0.2, "electron_masses_by_direction_mₑ": {"at 21° from c": 0.18, "along b": 0.19, "at 21° from the normal to the bc plane": 0.22}, "electron_density_of_states_mass_mₑ": 0.19, "effective_density_of_conduction_states_at_300_K_per_cm3": 2.2e+18, "conduction_bottom_at": "Γ", "distance_to_the_next_conduction_band_eV": 0.41, "hole_mass_mₑ": 0.92, "hole_masses_by_direction_mₑ": {"along b": 0.35, "at 4° from a": 4.2, "at 4° from the normal to the ab plane": 8.2}, "hole_density_of_states_mass_mₑ": 2.0, "effective_density_of_valence_states_at_300_K_per_cm3": 7.1e+19, "valence_top_at": "Γ", "distance_to_the_next_valence_band_eV": 0.92}, "structure": {"cell": {"a": 6.404, "b": 3.826, "c": 6.822, "beta": 90.28}, "sites": [["Zn", "1a", 0, 0, 0], ["Al", "1b", 0.0102, 0.5, 0.4813], ["Al", "1b", 0.4619, 0.5, 0.8029], ["Se", "1a", 0.3794, 0, 0.0054], ["Se", "1a", 0.8464, 0, 0.3257], ["Se", "1b", 0.3711, 0.5, 0.4766], ["Se", "1b", 0.854, 0.5, 0.8124]], "relaxed_in": "r²SCAN+rVV10", "starting_structure": "a calculated one from the Materials Project"}, "ground_state": {"method": "r²SCAN+rVV10", "program": "dft", "energy_above_hull_meV_per_atom": 53, "magnetic_order": "none"}, "notes_on_the_results": {"notes": ["The remaining notes are on the crystal's structure and ground state.", "The crystal lies 53 meV per atom above another structure of this formula, a measured one (COD 1537366) in space group I-4."]}, "run_times": {"this_property": ["r²SCAN+rVV10 single point with band energies (7 atoms, 54 k-points, bands at 95 k-points): 19 s on 4 vCPUs (AMD EPYC).", "r²SCAN+rVV10 single point with band energies, 4 runs (7 atoms, 54 k-points): from 8 s (bands at 256 k-points) to 13 s (bands at 280 k-points) on 16 vCPUs (AMD EPYC), summing to 42 s.", "BoltzTraP2, band interpolation and Boltzmann transport (7 atoms, 3 bands, 595 irreducible k-points): 7 s on 4 vCPUs (AMD EPYC).", "Together these used 13 vCPU-minutes."]}}